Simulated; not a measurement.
{"formula": "FeSO4·2H2O", "space_group": "Pccn", "property": "band gap and magnetic moments under pressure", "method": {"name": "r²SCAN+U (U = 2.5 eV on Fe), from cells of slightly less and more volume with the shape and atoms relaxed, at 0 K", "program": "dft", "known_error": "In our tests of r²SCAN on nine mostly stiff crystals without moments, the gap's dE/d ln V was on average 1.0 eV from the measured one and its dE/dP 7 meV per GPa, though a soft crystal's error per GPa can be many times that, and those tests say nothing of a magnet's slopes."}, "notes": ["The remaining notes are on the crystal's structure and ground state.", "In our tests on oxides, the gap in r²SCAN with a U missed measured ones by 0.5 eV on average, and was about as often too wide as too narrow.", "r²SCAN+U can choose the wrong magnetic order, or give one to a crystal that really has none."], "caution": "Some of these results are doubtful; see the notes after them.", "structure": {"cell": {"a": 5.879, "b": 8.548, "c": 8.866}, "sites": [["Fe", "4a", 0, 0, 0], ["H", "8e", 0.0865, 0.6467, 0.0028], ["H", "8e", 0.1358, 0.5937, 0.1699], ["S", "4c", 0.25, 0.25, 0.2318], ["O", "8e", 0.0508, 0.2071, 0.1359], ["O", "8e", 0.1896, 0.1137, 0.8251], ["O", "8e", 0.1894, 0.5879, 0.0671]], "relaxed_in": "r²SCAN+U (U = 2.5 eV on Fe)", "starting_structure": "a calculated one from the Materials Cloud three-dimensional crystals database, as copied in the data set Massive Atomic Diversity"}, "values": {"gap_slope_with_pressure_meV_per_GPa": -6.1, "gap_slope_with_log_volume_eV": 0.3, "least_direct_gap_slope_with_log_volume_eV": 0.3, "log_moment_slope_with_log_volume": 0.0, "hydrostatic_bulk_modulus_GPa": 48.9}, "ground_state": {"method": "r²SCAN+U", "program": "dft", "energy_above_hull_meV_per_atom": 21, "band_gap_eV": 3.57, "magnetic_order": "antiferromagnetic"}, "notes_on_the_results": {"notes": ["With 2% less and more volume (steps of 0.02 in ln V), and the shape and atoms relaxed, in the same magnetic order, the pressure changes by +1.03 and −0.93 GPa, which is a bulk modulus of 48.9 GPa. Each 1% of volume changes a by 0.44%, b by 0.33% and c by 0.23%.", "The r²SCAN+U gap changes by −7 meV when squeezed and by +5 meV when stretched, so dE/d ln V is 0.30 eV and dE/dP is −6.1 meV per GPa.", "The gap stays direct, so the least direct gap has nearly the same slope.", "The integral of the spin density's size, which is 0.33 μB per atom, changes by 0.00% when squeezed and by 0.00% when stretched, so d ln m/d ln V is 0.00.", "A small strain leads to a lower energy, so the structure may be unstable, and these results are for it with its symmetry kept.", "A slope of under 1 eV in the volume is within the method's error, so even its sign is unsure."]}, "run_times": {"this_property": ["r²SCAN+U relaxation in a fixed cell, 6 runs (48 atoms, 90 k-points, spin-polarised): from 46 s (3 steps) to 2.5 min (7 steps) on 16 vCPUs (AMD EPYC), summing to 9.6 min.", "r²SCAN+U single point with band energies, 3 runs (48 atoms, 90 k-points, bands at 62 k-points, spin-polarised): 54 to 70 s each on 16 vCPUs (AMD EPYC), summing to 3.2 min.", "Together these used 3.4 vCPU-hours."]}}